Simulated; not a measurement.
{"formula": "NaZn(OH)3·3H2O", "space_group": "P-1", "property": "spin–orbit splittings at the band edges", "method": {"name": "r²SCAN with spin–orbit coupling", "program": "dft", "known_error": "In our tests on 11 semiconductors with no atom heavier than tellurium, r²SCAN's split-off energies were typically 5% under the measured ones (in Carrier and Wei, arXiv:cond-mat/0403409), while its gaps are usually too narrow, and its spin splittings have had only one test against measurement (Sakano et al., arXiv:1205.3005)."}, "notes": ["The bands, and so the gap, were made self-consistent with spin–orbit coupling, with no atom moved.", "The crystal has an inversion, which with time reversal keeps every level twofold, so no band's spins are split.", "Coordinates of k are in the reciprocal axes of the conventional cell.", "The remaining notes are on the crystal's structure and ground state.", "A crystal with this formula and space group has been made, but this one began from another, predicted structure, and needn't have the same arrangement of atoms.", "The gap in r²SCAN+rVV10 is typically 20 to 30% too narrow, by our tests."], "structure": {"cell": {"a": 3.275, "b": 7.987, "c": 11.036, "alpha": 83.93, "beta": 80.75, "gamma": 85.69}, "sites": [["Na", "2i", 0.0825, 0.2142, 0.2263], ["Zn", "2i", 0.4053, 0.5869, 0.3268], ["O", "2i", 0.1317, 0.9774, 0.1228], ["O", "2i", 0.0842, 0.5467, 0.6501], ["O", "2i", 0.2887, 0.7705, 0.4336], ["O", "2i", 0.3588, 0.6625, 0.9066], ["O", "2i", 0.5017, 0.6639, 0.149], ["O", "2i", 0.5246, 0.1005, 0.3626], ["H", "2i", 0.0059, 0.8121, 0.4291], ["H", "2i", 0.1206, 0.0289, 0.9111], ["H", "2i", 0.1272, 0.6187, 0.5722], ["H", "2i", 0.2532, 0.8611, 0.1348], ["H", "2i", 0.2085, 0.3134, 0.8715], ["H", "2i", 0.4115, 0.6699, 0.9906], ["H", "2i", 0.414, 0.8585, 0.5618], ["H", "2i", 0.4589, 0.9819, 0.3821], ["H", "2i", 0.4109, 0.5424, 0.893]], "relaxed_in": "r²SCAN+rVV10", "starting_structure": "a calculated one from the Alexandria database"}, "values": {"r²SCAN_gap_without_the_coupling_eV": 4.23, "r²SCAN_gap_with_the_coupling_eV": 4.22, "valence_top_at": "zone-boundary point k = (0, 0, 0.5)", "conduction_bottom_at": "Γ", "valence_spin_splitting_meV": 0, "valence_spin_splitting_coefficient_α_eV_Å": 0, "conduction_spin_splitting_meV": 0, "conduction_spin_splitting_coefficient_α_eV_Å": 0}, "ground_state": {"method": "r²SCAN+rVV10", "program": "dft", "energy_above_hull_meV_per_atom": 8, "magnetic_order": "none"}, "notes_on_the_results": {"notes": ["Without the coupling, neither edge is a threefold level that lies clear of the other bands, so no split-off energy is given."]}, "run_times": {"this_property": ["r²SCAN single point, 2 runs (34 atoms): 6 s (32 k-points) and 23 s (144 k-points) on 16 vCPUs (Intel Xeon).", "r²SCAN single point with band energies, 2 runs (34 atoms, 32 k-points): 8 s (bands at 15 k-points) and 32 s (bands at 129 k-points) on 16 vCPUs (Intel Xeon).", "r²SCAN+SOC single point with band energies (34 atoms, 32 k-points, with a search for the band edges over many further k-points): 42 s on 16 vCPUs (Intel Xeon).", "Together these used 30 vCPU-minutes."]}}